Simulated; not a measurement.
{"formula": "Ba2Fe2Si2C", "space_group": "C2/m", "property": "magnetic moments under pressure", "method": {"name": "r²SCAN, from cells of slightly less and more volume with the shape and atoms relaxed, at 0 K", "program": "dft", "known_error": "In our tests of r²SCAN on three strongly magnetic metals, the net moment's fall with pressure was within 12% of the measured one in two of them, but three times too small in YFe₂, and in 29 crystals whose d ln m/d ln V was 1 or more, another meta-GGA found no magnetic order in half, and typically differed by a factor of two in the rest."}, "notes": ["The remaining notes are on the crystal's structure and ground state.", "r²SCAN puts the magnetic metals Cr, Fe and Co too low in energy beside many of their compounds, so one that has been made can seem unstable, most of all where that element is among its competing phases.", "r²SCAN can give a metal moments that are too large, or that the real one lacks, and can choose the wrong order."], "values": {"log_moment_slope_with_log_volume": 1.91, "hydrostatic_bulk_modulus_GPa": 43.1}, "structure": {"cell": {"a": 11.505, "b": 4.146, "c": 7.723, "beta": 124.62}, "sites": [["Ba", "4i", 0.4435, 0, 0.6866], ["Fe", "4i", 0.1763, 0, 0.0657], ["Si", "4i", 0.2156, 0, 0.8029], ["C", "2a", 0, 0, 0]], "relaxed_in": "r²SCAN", "starting_structure": "a calculated one from the Alexandria database"}, "ground_state": {"method": "r²SCAN", "program": "dft", "energy_above_hull_meV_per_atom": 158, "magnetic_order": "antiferromagnetic"}, "notes_on_the_results": {"notes": ["With 2% less and more volume (steps of 0.02 in ln V), and the shape and atoms relaxed, in the same magnetic order, the pressure changes by +0.90 and −0.82 GPa, which is a bulk modulus of 43.1 GPa. Each 1% of volume changes a by 0.28%, b by 0.27% and c by 0.30%, and the angles too.", "The integral of the spin density's size, which is 0.66 μB per atom, changes by −3.98% when squeezed and by +3.68% when stretched, so d ln m/d ln V is 1.91."]}, "run_times": {"this_property": ["r²SCAN relaxation in a fixed cell, 9 runs (7 atoms, 672 k-points, spin-polarised): from 37 s (2 steps) to 1.9 min (4 steps) on 16 vCPUs (Intel Xeon), summing to 12 min."]}}